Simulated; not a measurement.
{"formula": "U3Al2Si3", "space_group": "I4cm", "property": "phonon spectrum", "method": {"name": "harmonic phonons by finite displacements in r²SCAN", "program": "The DFT code for the forces and phonopy 4.13 for the interpolation, with our own scripts for the force constants and sums"}, "notes": ["The force constants are from frozen waves at 6 distinct wavevectors, on a superlattice that is at least 15 Å across.", "The k-mesh stands for a supercell 46 Å across, and not the 48 or more that we aim at in a metal, to keep within our limits on one calculation's memory and time.", "Its magnetic state has less symmetry than its space group, as has any distortion that comes with it, which can split modes, and where it makes two kinds of one named point, the softer is listed.", "The electrons are smeared by 0.15 eV, which weakens any anomaly that comes from the Fermi surface.", "The zone's boundary is listed only where a wave doubles the cell.", "The k-points can move a metal's low modes far: in our tests a denser mesh raised one by half in one metal, and made a large imaginary one real in another.", "The dispersion's lines are in the reciprocal axes of the conventional cell, and run from Γ up to the wave that doubles the primitive cell. A point with * is interpolated, which is least sure for the lowest branches, and can make a real mode imaginary. The moments make some equivalent directions unlike. Each line is only one of those, and its indices don't say which.", "r²SCAN can invent an imaginary mode in a magnetic metal: in our test it gave a stable ferromagnet (hcp Co) a large one, in two programs.", "A negative frequency is an imaginary one.", "Wavevectors q are in the reciprocal axes of the conventional cell.", "The vibrations are calculated without spin–orbit coupling, which can shift them with such heavy atoms.", "The remaining notes are on the crystal's structure and ground state.", "A partly filled 5f shell has several states in r²SCAN, and a calculation can end in one that is up to 0.1 eV per atom above the lowest, with another gap and another ranking of the magnetic orders. In our tests, r²SCAN's volumes for metals with moments on uranium ran from 4% too small to 7% too large.", "DFT can miss strong correlation in the 5f bands of uranium, so the real states at the Fermi level may be quite different.", "r²SCAN can give a metal moments that are too large, or that the real one lacks, and can choose the wrong order."], "caution": "Some of these results are doubtful; see the notes after them.", "values": {"has_imaginary_modes": null, "most_imaginary_frequency_cm-1": null, "most_imaginary_at": null, "highest_frequency_cm-1": null, "optical_frequencies_at_gamma_cm-1": null, "frequencies_at_zone_boundary_cm-1": null, "dispersion_cm-1": null, "density_of_states": null, "mean_frequency_cm-1": null, "zero_point_energy_meV_per_atom": null, "vibrational_entropy_J_per_K_mol_atoms": null, "isochoric_heat_capacity_J_per_K_mol_atoms": null}, "structure": {"cell": {"a": 7.732, "c": 11.087}, "sites": [["U", "4a", 0, 0, 0], ["U", "8c", 0.159, 0.659, 0.224], ["Al", "8c", 0.1363, 0.6363, 0.9193], ["Si", "4a", 0, 0, 0.2519], ["Si", "8c", 0.1508, 0.6508, 0.5345]], "relaxed_in": "r²SCAN", "starting_structure": "a calculated one from the Materials Project"}, "ground_state": {"method": "r²SCAN", "program": "dft", "energy_above_hull_meV_per_atom": 7, "magnetic_order": "antiferromagnetic", "kind_of_order_is_decided_in_this_method": false}, "notes_on_the_results": {"notes": ["Harmonic force constants are symmetric, but those from this crystal's frozen waves depart from that by up to 1.1 eV/Å², where under 0.01 is usual. So the waves' forces are unsound, perhaps because the electrons didn't keep one state as the atoms moved, and they don't show whether the crystal would distort. None of the spectrum's numbers counts as a value.", "The imaginary modes weren't calculated again with more k-points, although too few can make one where the bands are steep.", "There are imaginary modes at 2 of the 6 wavevectors that were calculated. The lowest calculated mode is 111i cm⁻¹ at q = (1/2, 0, 1/2). It has 60% of its kinetic energy on U, 28% on Si and 13% on Al. Si moves furthest.", "The sums over the modes don't count as values, since they need every mode to be real. With every imaginary mode, which is 1.3% of all, taken as a real one of the same size, the sums over the zone give a mean frequency of 192 cm⁻¹, a zero-point energy of 35.7 meV per atom, and at 298 K an entropy of 32.3 and a heat capacity of 22.9 J/(K·mol of atoms). The lowest gap in the spectrum runs from 128 to 144 cm⁻¹.", "The forces are those of its calculated antiferromagnetic order at 0 K.", "The remaining notes are on the crystal's structure and ground state.", "The ground state's moments on uranium are the spins alone, without the orbital moments that spin–orbit coupling brings. The real moments on uranium, and their order, may be quite different, and in many such metals they vanish.", "The magnetic order is undecided, since the lowest states are too close to rank with confidence.", "A distortion to a lower symmetry strains the crystal by up to 0.2% and shifts atoms by up to 0.02 Å, which is averaged out in the structure that is given.", "Spin–orbit coupling takes the ground state's density of states at the Fermi level from 0.62 to 0.79 per eV per atom. So large a change may come from a sharp peak, and is then unreliable."], "on_the_method": {"known_error": "This calculation's forces are unsound, so the errors that the method had in our tests don't apply to it."}}, "run_times": {"this_property": ["r²SCAN single point, 49 runs (16 atoms, 6×6×6 k-mesh, spin-polarised): 19 to 50 min each on 16 vCPUs, summing to 21 h.", "r²SCAN single point, 168 runs (32 atoms, 108 k-points, spin-polarised): 26 to 88 min each on 32 vCPUs, summing to 122 h.", "r²SCAN single point, with its SCF unconverged, 335 runs (32 atoms, 108 k-points, spin-polarised): 11 to 45 min each on 16 vCPUs, summing to 117 h.", "phonopy, phonon spectrum and thermal properties from given force constants (16 atoms): 2 s on 4 vCPUs (AMD EPYC).", "phonopy, phonon density of states from given force constants (16 atoms): 2 s on 4 vCPUs (AMD EPYC).", "phonopy, phonon dispersion from given force constants (16 atoms): 2 s on 4 vCPUs (AMD EPYC).", "Together these used 6119 vCPU-hours."]}}